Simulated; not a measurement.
{"formula": "LiBaMnO3", "space_group": "Cmcm", "property": "band gap", "method": {"name": "HSE06, without phonons or spin–orbit coupling", "program": "dft", "known_error": "In our tests on 44 magnetic insulators of 3d metals, HSE06 missed the measured gap, mostly an edge of absorption, by 0.7 eV on average, and was usually too wide."}, "notes": ["Excitations within a partly filled d shell can absorb light far below this gap.", "Coordinates of k are in the reciprocal axes of the conventional cell.", "The remaining notes are on the crystal's structure and ground state.", "r²SCAN+U can choose the wrong magnetic order, or give one to a crystal that really has none."], "values": {"band_gap_eV": 3.13, "gap_type": "direct", "valence_top_at": "zone-boundary point k = (0.5, 0.5, 0.5)", "conduction_bottom_at": "zone-boundary point k = (0.5, 0.5, 0.5)", "least_direct_gap_eV": 3.13, "sizes_of_the_largest_moments_within_atomic_spheres_μB": {"Mn": 3.23, "O": 0.11}}, "structure": {"cell": {"a": 5.469, "b": 10.305, "c": 5.435}, "sites": [["Li", "4c", 0, 0.0742, 0.25], ["Ba", "4c", 0, 0.7786, 0.25], ["Mn", "4c", 0, 0.4625, 0.25], ["O", "4c", 0, 0.262, 0.25], ["O", "8e", 0.2596, 0, 0]], "relaxed_in": "r²SCAN+U (U = 1.7 eV on Mn)", "starting_structure": "a calculated one from the Alexandria database"}, "ground_state": {"method": "r²SCAN+U", "program": "dft", "energy_above_hull_meV_per_atom": 18, "band_gap_eV": 1.74, "magnetic_order": "antiferromagnetic"}, "run_times": {"this_property": ["HSE06 single point with band energies (12 atoms, 48 k-points, bands at 3 k-points, spin-polarised): 34 s on 16 vCPUs (AMD EPYC)."]}}